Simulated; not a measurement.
{"title": "CH₃Cl breaking its C–Cl bond, on bare amorphous HfO₂", "sort": "an etchant's dissociation", "process": "chemical etching, by neutral molecules or atoms in a vacuum, with no ions, light or solvent", "equation": "the surface + CH₃Cl(g) → CH₃ (on 1 O) + Cl (on 1 Hf)", "notation": "A star marks an atom that is bound to the rest of the solid, a dot a dangling bond, and (g) one molecule or atom in the gas.", "surface": "bare amorphous HfO₂.", "molecules": ["CH₃Cl, chloromethane"], "series": [{"series": "A molecule breaks one of its bonds on a bare surface (the surface: bare amorphous HfO₂)", "what_changes": "the etchant", "here": "CH₃Cl"}, {"series": "A molecule breaks one of its bonds on a bare surface (the etchant: CH₃Cl)", "what_changes": "the surface and its site", "here": "bare amorphous HfO₂"}], "method": {"slab": "The slab was cut from a glass that the learned potential PET-MAD-S 1.6 quenched from the melt, and that r²SCAN+rVV10 relaxed to zero stress. Its lower part is held, and carries three split water molecules. That potential placed the water, and annealed the slab, and r²SCAN+rVV10 then chose among several forms. For this record DFT relaxed all but the 49 held atoms of the slab's 93 (Hf₂₈H₆O₅₉), in a periodic cell of 11.05 by 10.82 Å at 92° (1.19 nm²) that is 27.5 Å high.", "dft": "Plane-wave PAW DFT, with a cutoff of 540 eV (around which the plane waves fade out), the Γ point alone, Gaussian smearing of 0.01 eV and a dipole correction. Each gas is one molecule in a box, at the same cutoff. Structures were converged on r²SCAN+rVV10's own forces, to 0.03 eV/Å unless a doubt says otherwise, by our optimiser, in which a learned potential only chooses the next point. Each energy is then a single point with a search for lower electronic states, magnetic ones included. The values in HSE06-D3(BJ), rev-vdW-DF2, RPBE and ωB97M-V are such single points on r²SCAN+rVV10's structures, and not those methods' own minima or saddles. RPBE has no dispersion term, so can put a state that dispersion binds, as it does a large adsorbed molecule, far too high.", "search": "Paths were searched with the potential PET-MAD (PET-MAD-S 1.6, learned from r²SCAN without spin), with D3(BJ) added. From 16 choices of reacting atoms it relaxed 144 poses with the bonds half made, tried to climb from 22 of them to saddles, and drove the bonds from 10 other starts, and found 25 paths, repeats included. 5 of the lowest paths were then tried in DFT. Each saddle has a negative curvature in DFT, and was followed down on both sides. A lower path, or another reaction altogether, may exist. Any barrier between the gas and the path's start wasn't searched for in DFT. Beside those counts, a second search from 40 new starts, with another learned potential, offered DFT two further paths. The lowest product was sought from poses of the whole gas, and then by 648 relaxations in another learned potential, with the fragments set down at random sites or as in like cases' products. DFT relaxed 4 of the forms that those searches gave. The times that are listed leave out those searches' runs on the potentials. ", "zero_point_terms": "They are harmonic, from the vibrations of 14 atoms at and around the reacting bonds, with all the others held.", "warnings": "The optimiser's points go through the program's interface for dynamics, which can warn of a trajectory's energy whenever the search jumps to an unrelated structure. A real change of electronic state at a given structure shows against its single point, and is then listed as a doubt."}, "known_errors": ["This sort of step hasn't been checked against measurements. Where 17 saddles from the same search were set against experiments, mostly for small molecules on silicon and metals, r²SCAN+rVV10's energy from the gas was off by 0.38 eV on average (70% of their mean size), and too low in 16.", "In a random 44 steps with a whole barrier, a harder search from another seed moved that by a mean 0.04 eV (3%), and lowered no highest saddle by over 0.05 eV, but in two it found only a barrier 0.3 or 0.5 eV (5 or 48%) higher. Of eight with a partial or stray path, it lowered one by 1.05 eV (75% of those barriers' mean). Of 11 with no barrier, it gave a saddle in one. ", "Energies are electronic ones, extrapolated to no smearing, with no zero-point, thermal or entropy terms and no spin–orbit coupling. They hold for this slab and coverage, and the slab's size wasn't varied for this case.", "The usual search tries only some starts, at nearby pairs of sites, so for a dissociation it can miss a much easier route, such as an attack from another side or by a farther atom."], "doubts": ["This is one patch of 1.2 nm² of one glass, whose sites differ from each other and from other patches'."], "reacting_bonds": {"mechanism_searched": "One C–Cl bond parts. The halves were drawn towards open atoms of the surface, but are free to end anywhere, or to part further.", "site_and_mechanism": "with Cl drawn to Hf and C to O", "bonds_to_break": ["Cl98–C94"], "pairs_that_the_search_drew_together": ["Hf84–Cl98", "O82–C94"]}, "outcome": "One saddle was found on the path. At the saddle O82–C94 is 2.10 Å and the angle O82–C94–Cl98 is 154°, so O82 attacks from behind the bond. ", "values": [{"quantity": "barrier", "definition": "The energy of the saddle less that of the path's start.", "eV": {"r²SCAN+rVV10": 0.87, "HSE06-D3(BJ)": 1.01, "rev-vdW-DF2": 0.9, "RPBE": 1.18, "ωB97M-V": 1.01}, "agreement": "The slab's 4 methods with dispersion span 0.14 eV, or 16% of r²SCAN+rVV10's value.", "zero_point_term_to_add_eV": {"r²SCAN+rVV10": -0.02}}, {"quantity": "saddle's energy from the gas", "definition": "The energy of the saddle less that of the reactants apart. It's negative where the saddle lies below the gas's level.", "eV": {"r²SCAN+rVV10": -0.2, "HSE06-D3(BJ)": -0.06, "rev-vdW-DF2": -0.03, "RPBE": 0.87, "ωB97M-V": -0.06}, "agreement": "The slab's 4 methods with dispersion agree on the sign, and span 0.17 eV, or 85% of r²SCAN+rVV10's value. RPBE, without dispersion, has the opposite sign to r²SCAN+rVV10.", "zero_point_term_to_add_eV": {"r²SCAN+rVV10": 0.03}}, {"quantity": "reverse barrier", "definition": "The energy of the saddle less that of the path's end.", "eV": {"r²SCAN+rVV10": 2.33, "HSE06-D3(BJ)": 2.54, "rev-vdW-DF2": 2.2, "RPBE": 2.27, "ωB97M-V": 2.56}, "agreement": "The slab's 4 methods with dispersion span 0.36 eV, or 15% of r²SCAN+rVV10's value.", "zero_point_term_to_add_eV": {"r²SCAN+rVV10": -0.04}}, {"quantity": "adsorption energy", "definition": "The energy of the path's start less that of the reactants apart. It's negative where the gas binds, before it reacts. Only places near the reacting sites were searched.", "eV": {"r²SCAN+rVV10": -1.08, "HSE06-D3(BJ)": -1.07, "rev-vdW-DF2": -0.93, "RPBE": -0.31, "ωB97M-V": -1.07}, "agreement": "The slab's 4 methods with dispersion agree on the sign, and span 0.15 eV, or 14% of r²SCAN+rVV10's value. RPBE, without dispersion, has the same sign as r²SCAN+rVV10.", "zero_point_term_to_add_eV": {"r²SCAN+rVV10": 0.05}}, {"quantity": "reaction energy", "definition": "The energy of the path's end less that of the reactants apart. It's negative where the step releases energy. The product is the minimum in which this path ends, and may not be the lowest.", "eV": {"r²SCAN+rVV10": -2.53, "HSE06-D3(BJ)": -2.61, "rev-vdW-DF2": -2.23, "RPBE": -1.4, "ωB97M-V": -2.62}, "agreement": "The slab's 4 methods with dispersion agree on the sign, and span 0.39 eV, or 15% of r²SCAN+rVV10's value. RPBE, without dispersion, has the same sign as r²SCAN+rVV10.", "zero_point_term_to_add_eV": {"r²SCAN+rVV10": 0.07}}], "rate_constants": {"about": "log₁₀ of rates in s⁻¹ over one saddle at one site, by harmonic transition-state theory. Each takes its method's energies, and r²SCAN+rVV10's quantum vibrations of the atoms that the zero-point terms cover, with those under 50 cm⁻¹ raised to that. The spread is that of the methods with dispersion. It isn't the whole error, since tunnelling, other paths, anharmonic motion and the other atoms' entropy are left out. None is given where a barrier is too low for the theory, or from a molecule that the method binds by under 3kT. They haven't been checked against measurements, and aren't rates of growth or etching.", "tables": [{"of": "From the gas over the saddle. It's for a free site and an ideal gas at 1 Torr, and holds while adsorbed molecules mostly desorb again. None is given where they would mostly fill the site.", "rates": [{"celsius": 250, "log10_per_second": {"r²SCAN+rVV10": 2.9, "HSE06-D3(BJ)": 1.5, "rev-vdW-DF2": 1.3, "RPBE": -7.4, "ωB97M-V": 1.5}, "spread_in_decades": 1.6}, {"celsius": 600, "log10_per_second": {"r²SCAN+rVV10": 2.5, "HSE06-D3(BJ)": 1.7, "rev-vdW-DF2": 1.6, "RPBE": -3.6, "ωB97M-V": 1.7}, "spread_in_decades": 0.9}]}, {"of": "From the path's start over the saddle. The molecule can desorb instead, so this doesn't rank gases by how readily they react.", "rates": [{"celsius": 25, "log10_per_second": {"r²SCAN+rVV10": -2.3, "HSE06-D3(BJ)": -4.6, "rev-vdW-DF2": -2.7, "RPBE": -7.5, "ωB97M-V": -4.7}, "spread_in_decades": 2.4}, {"celsius": 250, "log10_per_second": {"r²SCAN+rVV10": 3.9, "HSE06-D3(BJ)": 2.7, "rev-vdW-DF2": 3.7, "RPBE": 1.0, "ωB97M-V": 2.6}, "spread_in_decades": 1.3}, {"celsius": 600, "log10_per_second": {"r²SCAN+rVV10": 7.3, "HSE06-D3(BJ)": 6.5, "rev-vdW-DF2": 7.2, "RPBE": 5.6, "ωB97M-V": 6.5}, "spread_in_decades": 0.8}]}, {"of": "Backwards from the path's end over the saddle.", "rates": [{"celsius": 25, "log10_per_second": {"r²SCAN+rVV10": -26.5, "HSE06-D3(BJ)": -30.2, "rev-vdW-DF2": -24.4, "RPBE": -25.5, "ωB97M-V": -30.5}, "spread_in_decades": 6.1}, {"celsius": 250, "log10_per_second": {"r²SCAN+rVV10": -9.8, "HSE06-D3(BJ)": -11.9, "rev-vdW-DF2": -8.6, "RPBE": -9.2, "ωB97M-V": -12.1}, "spread_in_decades": 3.5}, {"celsius": 600, "log10_per_second": {"r²SCAN+rVV10": -0.9, "HSE06-D3(BJ)": -2.1, "rev-vdW-DF2": -0.1, "RPBE": -0.5, "ωB97M-V": -2.2}, "spread_in_decades": 2.1}]}]}, "notes": ["A separate search over sites and conformers found no product of this equation alone that lies more than 0.05 eV below this path's."], "states": {"about": "All of these are r²SCAN+rVV10's, unless a key names another method. An atom's number is its place in the cell, and a bonded neighbour is any atom within about 1.3 times the sum of the covalent radii, which at a saddle can be a mere contact. Energies count from the surface before the step, with any arriving gas far away. An imaginary wavenumber is from DFT's curvature along a direction that the optimiser's model gave, so its size is a lower limit. Stiff vibrations are the harmonic ones above 1300 cm⁻¹, of the atoms around the reacting bonds alone. A slab's gap and edges are those of the whole thin slab at its k-points, surface states and underside included, so they aren't the material's own. Where a molecule has no bound empty level, its LUMO is a state of its box. The dipole is the whole cell's, and is positive where its positive end is on top.", "in_order": [{"state": "the surface before the step", "is": "a minimum", "bonded_neighbours_Å": {"O82": "Hf64 1.97, Hf74 2.01", "Hf84": "O68 2.01, O83 2.01, O54 2.02, O81 2.06, O78 2.22"}, "bader_charges_e": {"O82": -1.26, "Hf84": 2.67}, "gap_eV": {"r²SCAN+rVV10": 4.29, "HSE06-D3(BJ)": 5.35}, "band_edges_from_the_vacuum_eV": {"r²SCAN+rVV10": {"highest_filled": -7.09, "lowest_empty": -2.8}, "HSE06-D3(BJ)": {"highest_filled": -7.79, "lowest_empty": -2.43}}, "dipole_e_Å": -0.37}, {"state": "the arriving gas", "is": "a molecule of CH₃Cl", "lengths_Å": {"Cl98–C94": 1.78}, "stiff_vibrations_per_cm": [1375, 1478, 1479, 3071, 3168, 3169], "bonded_neighbours_Å": {"C94": "H97 1.09, H96 1.09, H95 1.09, Cl98 1.78", "Cl98": "C94 1.78"}, "bader_charges_e": {"C94": 0.17, "Cl98": -0.3}, "homo_lumo_gap_eV": {"r²SCAN+rVV10": 7.02, "HSE06-D3(BJ)": 7.53}}, {"state": "the path's start", "is": "a minimum", "energy_eV": -1.08, "lengths_Å": {"Cl98–C94": 1.81, "Hf84–Cl98": 2.66, "O82–C94": 3.14}, "stiff_vibrations_per_cm": [1377, 1453, 1483, 3037, 3164, 3197], "bonded_neighbours_Å": {"O82": "Hf64 2.00, Hf74 2.01", "Hf84": "O68 2.01, O81 2.06, O83 2.07, O54 2.08, O78 2.22, Cl98 2.66", "C94": "H95 1.08, H96 1.09, H97 1.09, Cl98 1.81", "Cl98": "C94 1.81, Hf84 2.66"}, "bader_charges_e": {"O82": -1.29, "Hf84": 2.67, "C94": 0.1, "Cl98": -0.33, "sum over the atoms from the gas": 0.06}, "gap_eV": {"r²SCAN+rVV10": 4.37, "HSE06-D3(BJ)": 5.46}, "dipole_e_Å": 0.08}, {"state": "the saddle", "is": "a saddle", "energy_eV": -0.2, "lengths_Å": {"Cl98–C94": 2.22, "Hf84–Cl98": 2.59, "O82–C94": 2.1}, "imaginary_wavenumber_per_cm": 490, "stiff_vibrations_per_cm": [1401, 1428, 3130, 3297, 3390], "bonded_neighbours_Å": {"O82": "Hf74 2.03, Hf64 2.09", "Hf84": "O68 2.04, O81 2.05, O54 2.11, O83 2.12, O78 2.19, Cl98 2.59", "C94": "H95 1.07, H97 1.07, H96 1.08", "Cl98": "Hf84 2.59"}, "bader_charges_e": {"O82": -1.22, "Hf84": 2.69, "C94": 0.11, "Cl98": -0.53, "sum over the atoms from the gas": -0.07}, "gap_eV": {"r²SCAN+rVV10": 4.35, "HSE06-D3(BJ)": 5.43}, "dipole_e_Å": -0.24}, {"state": "the path's end", "is": "a minimum", "energy_eV": -2.53, "lengths_Å": {"Cl98–C94": 3.77, "Hf84–Cl98": 2.39, "O82–C94": 1.43}, "stiff_vibrations_per_cm": [1470, 1485, 1501, 3002, 3075, 3109], "bonded_neighbours_Å": {"O82": "C94 1.43, Hf74 2.16, Hf64 2.17", "Hf84": "O68 2.04, O81 2.06, O83 2.16, O78 2.20, O54 2.21, Cl98 2.39", "C94": "H97 1.09, H96 1.09, H95 1.09, O82 1.43", "Cl98": "Hf84 2.39"}, "bader_charges_e": {"O82": -1.26, "Hf84": 2.68, "C94": 0.52, "Cl98": -0.68, "sum over the atoms from the gas": -0.1}, "gap_eV": {"r²SCAN+rVV10": 4.37, "HSE06-D3(BJ)": 5.48}, "dipole_e_Å": -0.39}]}, "structures": {"about": "Positions in Å of the reacting groups and the atoms that hold them, with the vacuum along +z. The minima and saddles are r²SCAN+rVV10's. The slab is periodic in its plane, so two bonded atoms may be printed a cell apart.", "the path's start": "O54 0.49 6.82 13.93; Hf64 2.32 10.17 14.89; O68 3.05 8.13 14.27; Hf74 4.61 11.89 16.31; O78 0.88 4.96 15.84; O81 3.37 5.27 15.44; O82 3.09 10.62 16.67; O83 0.98 8.52 15.90; Hf84 2.00 6.81 15.36; C94 2.15 8.42 18.70; H95 1.09 8.19 18.70; H96 2.58 8.41 19.69; H97 2.39 9.32 18.14; Cl98 2.98 7.06 17.82", "the saddle": "O54 0.51 6.82 13.95; Hf64 2.31 10.17 14.82; O68 3.07 8.13 14.29; Hf74 4.61 12.01 16.25; O78 0.93 4.93 15.83; O81 3.40 5.27 15.20; O82 3.10 10.73 16.68; O83 1.01 8.58 15.86; Hf84 2.04 6.77 15.41; C94 3.21 8.88 17.66; H95 2.16 9.02 17.56; H96 3.70 9.13 18.60; H97 3.86 8.65 16.84; Cl98 2.78 6.71 17.89", "the path's end": "O54 0.49 6.84 13.95; Hf64 2.28 10.09 14.77; O68 3.07 8.12 14.26; Hf74 4.68 12.08 16.17; O78 0.97 4.94 15.82; O81 3.42 5.24 15.10; O82 3.07 10.74 16.69; O83 1.04 8.64 15.82; Hf84 2.11 6.79 15.46; C94 2.28 10.72 17.89; H95 1.26 11.04 17.67; H96 2.72 11.40 18.63; H97 2.25 9.71 18.29; Cl98 3.00 7.03 17.66"}, "run_times": ["search for the step's paths with the learned potential PET-MAD and D3(BJ) (98 atoms): 1,799 s on 16 vCPUs (Intel Xeon).", "starts for a second search with the learned potential PET-MAD and D3(BJ) (98 atoms): 251 s on 8 vCPUs (AMD EPYC).", "searches for saddles and their ends with a learned potential, and not DFT (98 atoms): 45 s on one shared H100.", "single points on a second search's paths with the learned potential PET-MAD and D3(BJ) (98 atoms): 145 s on 4 vCPUs (AMD EPYC).", "r²SCAN+rVV10 relaxation, with the learned potential PET-MAD choosing the steps, 9 runs (93 to 98 atoms): 40 to 146 s each on 16 vCPUs (AMD EPYC, AMD EPYC 9755, Intel Xeon, Intel Xeon 6975P-C, Intel Xeon Platinum 8488C).", "r²SCAN+rVV10 single point, with a search for lower electronic states, 15 runs (93 to 98 atoms): 78 to 360 s each on 16 vCPUs (AMD EPYC, AMD EPYC 9755, Intel Xeon, Intel Xeon 6975P-C).", "r²SCAN+rVV10 relaxation of a molecule in the DFT code, with the learned potential PET-MAD choosing the steps (5 atoms): 13 s on 8 vCPUs (AMD EPYC).", "r²SCAN+rVV10 single point of a molecule in the DFT code, with a search for lower electronic states (5 atoms): 18 s on 8 vCPUs (AMD EPYC).", "r²SCAN+rVV10 search for saddles and their ends in the DFT code, with the learned potential PET-MAD choosing the steps (98 atoms): 765 s on 16 vCPUs (AMD EPYC).", "rev-vdW-DF2 single point of a molecule in the DFT code, with a search for lower electronic states (5 atoms): 14 s on 8 vCPUs (AMD EPYC).", "RPBE single point of a molecule in the DFT code, with a search for lower electronic states (5 atoms): 7 s on 8 vCPUs (AMD EPYC).", "HSE06-D3(BJ) single point of a molecule in the DFT code, with a search for lower electronic states (5 atoms): 18 s on 8 vCPUs (AMD EPYC).", "ωB97M-V single point of a molecule in the DFT code, with a search for lower electronic states (5 atoms): 40 s on 8 vCPUs (AMD EPYC).", "rev-vdW-DF2 single point, with a search for lower electronic states (93 atoms): 190 s on 16 vCPUs (Intel Xeon).", "RPBE single point, with a search for lower electronic states (93 atoms): 155 s on 16 vCPUs (Intel Xeon).", "HSE06-D3(BJ) single point, with a search for lower electronic states (93 atoms): 19 s on one H100.", "ωB97M-V single point, with a search for lower electronic states (93 atoms): 61 s on one H100.", "rev-vdW-DF2 single points on 3 structures in the DFT code, with a search for lower electronic states, 2 runs (98 atoms): 312 to 332 s each on 16 vCPUs (AMD EPYC 9755, Intel Xeon).", "RPBE single points on 3 structures in the DFT code, with a search for lower electronic states, 2 runs (98 atoms): 174 to 216 s each on 16 vCPUs (AMD EPYC 9755, Intel Xeon 6975P-C).", "HSE06-D3(BJ) single points on 3 structures in the DFT code, with a search for lower electronic states (98 atoms): 1,768 s on 16 vCPUs (Intel Xeon).", "ωB97M-V single points on 3 structures in the DFT code, with a search for lower electronic states (98 atoms): 6,478 s on 16 vCPUs (Intel Xeon).", "r²SCAN+rVV10 force constants by finite differences in the DFT code, 8 runs (93 to 98 atoms): 526 to 1,612 s each on 16 vCPUs (AMD EPYC, AMD EPYC 9755, Intel Xeon).", "r²SCAN+rVV10 force constants by finite differences in the DFT code (5 atoms): 79 s on 8 vCPUs (AMD EPYC).", "r²SCAN+rVV10 search for a saddle and its ends in the DFT code, with the learned potential PET-MAD choosing the steps (98 atoms): 621 s on 16 vCPUs (Intel Xeon 6975P-C).", "HSE06-D3(BJ) single points on 3 structures in the DFT code, with a search for lower electronic states (98 atoms): 58 s on one H100.", "ωB97M-V single points on 3 structures in the DFT code, with a search for lower electronic states (98 atoms): 133 s on one H100."]}